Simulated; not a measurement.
{"formula": "Sb4Se3S3", "space_group": "Pmc2_1", "property": "point defect", "of": {"defect": "Sn on Sb's site", "site": ["Sb", "2b", 0.5, 0.4212, 0.9395]}, "method": {"name": "HSE06 supercell at one k-point, with the atoms held where r²SCAN+rVV10 left them after a search in PBEsol, and corrected for its size", "program": "VASP 6.6.1, with our DFT code for the band gap and the permittivities, and pydefect 0.10.1 for the correction", "known_error": "Twenty donors' levels were 0.13 eV from measured ones on average, but the eight deeper than 0.1 eV were 0.3 off and the worst 1.2."}, "notes": ["Only the nearest neighbours are listed, so longer bonds may be left out.", "The remaining notes are on the crystal's structure and ground state.", "Without spin–orbit coupling, a narrow gap in r²SCAN+rVV10 of a compound of Sb, Te, Hg or Tl can be too wide as well as too narrow."], "caution": "Some of these results are doubtful; see the notes after them.", "values": {"host_band_gap_eV": 1.49, "stable_charges": [1, -1], "further_charges_may_be_stable": true, "transition_levels": [{"charges": "+1/-1", "above_valence_band_eV": 0.46, "below_conduction_band_eV": 1.03}]}, "structure": {"cell": {"a": 3.913, "b": 11.407, "c": 11.611}, "sites": [["Sb", "2a", 0, 0.0885, 0], ["Sb", "2a", 0, 0.2937, 0.3222], ["Sb", "2b", 0.5, 0.2098, 0.6225], ["Sb", "2b", 0.5, 0.4212, 0.9395], ["Se", "2a", 0, 0.049, 0.6869], ["Se", "2a", 0, 0.3815, 0.5285], ["Se", "2b", 0.5, 0.1233, 0.4152], ["S", "2a", 0, 0.3099, 0.8472], ["S", "2b", 0.5, 0.1968, 0.0932], ["S", "2b", 0.5, 0.4454, 0.2651]], "relaxed_in": "r²SCAN+rVV10", "starting_structure": "a calculated one from the Materials Project"}, "ground_state": {"method": "r²SCAN+rVV10", "program": "our DFT code", "energy_above_hull_meV_per_atom": 7, "magnetic_order": "none"}, "notes_on_the_results": {"notes": ["Charges from +1 to −1 were calculated, in a supercell of 60 atoms whose images lie 11.4 Å apart. There, at one mean-value k-point, away from Γ, VASP relaxed eleven defect structures with PBEsol, and then, with r²SCAN+rVV10, the best at each charge that the defect held. A relaxation stops, often at its first step in the second functional, once it is predicted to gain under 4 meV more in the first or 8 meV in the second, and that gain is counted. One that runs out of steps may have up to 50 meV left. The size correction (after Kumagai and Oba) uses a static permittivity of 12 to 130 by axis. Of three sites it is on the one that is lowest at a charge of −1, by 0.04 and 0.09 eV in PBEsol. Its other charges were started only there, and on another site its levels may differ. Of the four sites that Sb has, only three were calculated.", "VASP then ran HSE06 on three of the defect's structures and on the perfect cell, with the atoms held. Those are the states that were stable in r²SCAN or might become so, and the hybrid hasn't tested any other charge. The valence-band top is the perfect cell's highest level, moved by r²SCAN's step from its k-point to the true top, and the gap of 1.5 eV is HSE06's by our DFT code. These values leave out spin–orbit coupling, which narrows the ground state's gap by 0.05 eV.", "As the Fermi level rises through the gap, the defect's charge goes from +1 to −1. (+1/−1) lies 0.46 eV above the valence-band top and 1.03 eV below the conduction-band bottom. It takes more than one electron at once, but there the charge 0 lies 0.05 eV higher, so near that a negative U isn't shown.", "Counting from the valence-band top, the study from r²SCAN+rVV10's energies, in the same gap, has (+1/−1) at 0.50 eV.", "At a charge of −1, it has 4 S at 2.69 to 3.08 Å and 2 Se at 3.18 Å, where Sb had 4 S at 2.53 to 3.12 Å and 2 Se at 3.16 Å. At a charge of +1, it has 4 S at 2.49 to 3.11 Å and 2 Se at 2.84 to 2.90 Å, where Sb had 4 S at 2.53 to 3.12 Å and 2 Se at 3.16 Å."]}, "run_times": {"this_property": ["Our DFT code, r²SCAN single point, 2 runs (20 atoms): 11 s (20 k-points) and 1.7 min (90 k-points) on 4 vCPUs.", "Our DFT code, r²SCAN single point with band energies, 3 runs (20 atoms): from 8 s (48 k-points, bands at 4 k-points) to 37 s (20 k-points, bands at 60 k-points) on 16 vCPUs, summing to 73 s.", "Our DFT code, r²SCAN single point with band energies (20 atoms, 20 k-points, bands at 13 k-points): 23 s on 4 vCPUs (AMD EPYC 9R45).", "Our DFT code, HSE06 single point with band energies (20 atoms, 32 k-points, bands at 2 k-points): 2.9 min on 32 vCPUs (AMD EPYC).", "Our DFT code, r²SCAN DFPT Γ-point phonons, permittivity and Born charges with their ground state (20 atoms, 40 k-points, 160-point k-mesh for the density and further k-points of its own for the field's response): 13 s on one H100 GPU.", "Our DFT code, r²SCAN DFPT Γ-point phonons with their ground state (20 atoms, 162 k-points): 4.8 min on 16 vCPUs (AMD EPYC).", "pydefect, finite-size charge corrections, 12 runs: 2 to 3 s each on 4 vCPUs, summing to 30 s.", "Its runs, timed or not, include those on the perfect crystal, and the semilocal search for the defect's structures."]}}